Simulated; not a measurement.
{"material": "ZnSe₀.₆₈₇₅Te₀.₃₁₂₅/Ge on GaAs(110)", "family": "junctions between semiconductors of different families", "design": {"substrate": "GaAs", "face": "110", "first": "ZnSe0.6875Te0.3125", "second": "Ge"}, "junction": "ZnSe₀.₆₈₇₅Te₀.₃₁₂₅/Ge on GaAs(110)", "substrate": "GaAs", "face": "110", "method": "VASP. Each layer is strained to the substrate's lattice and relaxed in r²SCAN+rVV10. Its band edges are HSE06's, plus the shift that spin–orbit coupling gives the valence edge in r²SCAN. A superlattice of the two, relaxed in r²SCAN, lines them up. An alloy's conduction edge is the centre of its lowest unfolded valley. Its valence edge comes from the centre of its cell's three top levels, split again by the standard three-band formula, with its parents' calculated splitting under this strain and the cell's own strength of spin–orbit coupling.", "check_against_measurements": {"summary": "Against 14 measured junctions between families, the barrier for holes missed by 0.38 eV on average and by up to 0.75. Ten have germanium or its tin alloy as one side, six of them from one laboratory, and all ten steps came out too large in size. Only two join a III–V to a II–VI, and both came out about 0.2 eV too small. The other two, with silicon and copper chloride, came out 0.6 eV too small, and silicon-rich layers were left out of these rules after that was seen. Ten were measured on (001), where the offset depends on the interface's make-up, and all were calculated on (110). Barriers for electrons missed by 0.34 on average, their changes were no better than predicting none, and the gaps weren't scored.", "properties": {"barrier for holes": {"bar": "missed, with values 0.38 eV off on average against a bar of 0.34, though its error in a change is 0.17 where predicting no change has 0.49", "least_change_taken_as_resolved": "0.65 eV"}}, "failed": {"barrier for electrons": "an error in a change of 0.34 eV, against a bar of 0.17 and 0.33 for predicting no change"}}, "limits": "The atoms are at rest and the interfaces abrupt. Each layer is taken as coherent and uniform, whether or not it could be grown so. This method's gaps are mostly too small, by up to about 0.3 eV in cubic III–V compounds, 0.5 in cubic II–VI ones and 0.9 in ZnO, so it can close a narrow gap that is really open. Real interfaces between families mix and dope each other, which is left out. Against the centre of the top levels in cells of 256 atoms, in r²SCAN without spin–orbit coupling, an alloy's valence edge was mostly within 0.04 eV, but up to 0.12 too low in alloys of very unlike anions, whose highest, partly localised level lay up to 0.18 above it. The small cell also mixes the valleys, so the conduction edge can lie 0.3 eV above the cell's lowest level, and is then uncertain by about 0.1.", "definition": "A barrier is the step in energy that a carrier meets in passing from the first layer into the second, as the mean of the superlattice's two interfaces. For electrons it is the second layer's conduction edge less the first's, and for holes the first layer's valence edge less the second's.", "barriers_eV": {"HSE06": {"electrons": -0.238, "holes": -1.055}, "HSE06 with spin–orbit coupling": {"electrons": -0.238, "holes": -0.994}}, "alignment_as_calculated": "of type I, with both carriers in the second layer, though its smaller barrier is near enough to zero for the method's error to change the type", "first_layer": {"material": "ZnSe0.6875Te0.3125", "cell": "one special quasirandom structure of 32 atoms", "unstrained_a_by_Vegards_law_A": 5.785, "mean_strain_in_plane_percent": -2.32, "strain_along_growth_axis_percent": 1.95, "mean_tensile_stress_in_plane_GPa": -2.7, "mean_bond_lengths_A": {"Zn–Se": 2.443, "Zn–Te": 2.579}, "band_gap_eV": {"HSE06": 2.099, "HSE06 with spin–orbit coupling": 1.943}, "HSE06_valleys_above_conduction_edge_eV": {"Γ": [0.0], "L": [1.13, 1.13, 0.76, 0.74], "X": [1.14, 1.14, 0.84], "Δ": [1.23, 1.23, 0.94]}, "splitting_of_top_two_valence_bands_from_its_parents_under_this_strain_eV": 0.149, "small_cells_own_highest_level_above_the_valence_edge_eV": 0.044, "structure_before_relaxing": {"cell_A": [[7.992, 0.0, 0.0], [0.0, 11.302, 0.0], [0.0, 0.0, 8.297]], "symbols": ["Zn", "Se", "Zn", "Se", "Zn", "Te", "Zn", "Se", "Zn", "Se", "Zn", "Se", "Zn", "Se", "Zn", "Te", "Zn", "Se", "Zn", "Se", "Zn", "Se", "Zn", "Se", "Zn", "Se", "Zn", "Te", "Zn", "Te", "Zn", "Te"], "positions_A": [[0.0, 0.0, 1.037], [0.0, 1.413, 3.111], [1.998, 2.826, 3.111], [1.998, 4.238, 1.037], [0.0, 0.0, 5.186], [0.0, 1.413, 7.26], [1.998, 2.826, 7.26], [1.998, 4.238, 5.186], [0.0, 5.651, 1.037], [0.0, 7.064, 3.111], [1.998, 8.476, 3.111], [1.998, 9.889, 1.037], [0.0, 5.651, 5.186], [0.0, 7.064, 7.26], [1.998, 8.476, 7.26], [1.998, 9.889, 5.186], [3.996, 0.0, 1.037], [3.996, 1.413, 3.111], [5.994, 2.826, 3.111], [5.994, 4.238, 1.037], [3.996, 0.0, 5.186], [3.996, 1.413, 7.26], [5.994, 2.826, 7.26], [5.994, 4.238, 5.186], [3.996, 5.651, 1.037], [3.996, 7.064, 3.111], [5.994, 8.476, 3.111], [5.994, 9.889, 1.037], [3.996, 5.651, 5.186], [3.996, 7.064, 7.26], [5.994, 8.476, 7.26], [5.994, 9.889, 5.186]]}, "structure_after_relaxing": {"cell_A": [[7.992, 0.0, 0.0], [0.0, 11.302, 0.0], [0.0, 0.0, 8.341]], "symbols": ["Zn", "Se", "Zn", "Se", "Zn", "Te", "Zn", "Se", "Zn", "Se", "Zn", "Se", "Zn", "Se", "Zn", "Te", "Zn", "Se", "Zn", "Se", "Zn", "Se", "Zn", "Se", "Zn", "Se", "Zn", "Te", "Zn", "Te", "Zn", "Te"], "positions_A": [[0.091, 0.047, 1.146], [0.012, 1.493, 3.097], [1.996, 2.881, 3.126], [1.994, 4.214, 1.073], [0.004, 0.142, 5.091], [0.013, 1.465, 7.31], [2.082, 2.986, 7.294], [1.99, 4.216, 5.178], [0.001, 5.616, 1.05], [0.018, 6.952, 3.114], [2.0, 8.39, 3.04], [2.006, 9.869, 1.08], [0.009, 5.638, 5.208], [0.027, 6.945, 7.314], [1.907, 8.496, 7.395], [2.002, 9.859, 5.185], [3.91, 0.11, 1.054], [3.981, 1.474, 3.117], [5.992, 2.86, 3.118], [6.002, 4.21, 1.075], [3.986, 0.198, 5.223], [3.979, 1.479, 7.324], [5.908, 2.954, 7.31], [5.996, 4.216, 5.184], [4.001, 5.561, 1.14], [3.971, 6.958, 3.111], [5.985, 8.3, 3.121], [5.988, 9.869, 1.075], [3.983, 5.586, 5.112], [3.982, 6.961, 7.311], [6.1, 8.414, 7.298], [5.986, 9.869, 5.176]]}}, "second_layer": {"material": "Ge", "cell": "four atoms", "unstrained_a_by_Vegards_law_A": 5.65, "mean_strain_in_plane_percent": 0.02, "strain_along_growth_axis_percent": 0.04, "mean_tensile_stress_in_plane_GPa": -0.0, "mean_bond_lengths_A": {"Ge–Ge": 2.447}, "band_gap_eV": {"HSE06": 0.806, "HSE06 with spin–orbit coupling": 0.711}, "HSE06_valleys_above_conduction_edge_eV": {"L": [0.0, 0.0, -0.0, -0.0], "Γ": [0.08], "Δ": [0.24, 0.24, 0.24], "X": [0.44, 0.44, 0.44]}, "r2SCAN_splitting_of_top_two_valence_bands_eV": 0.002, "structure_before_relaxing": {"cell_A": [[3.996, 0.0, 0.0], [0.0, 5.651, 0.0], [0.0, 0.0, 3.995]], "symbols": ["Ge", "Ge", "Ge", "Ge"], "positions_A": [[0.0, 0.0, 0.999], [0.0, 1.413, 2.996], [1.998, 2.826, 2.996], [1.998, 4.238, 0.999]]}, "structure_after_relaxing": {"cell_A": [[3.996, 0.0, 0.0], [0.0, 5.651, 0.0], [0.0, 0.0, 3.997]], "symbols": ["Ge", "Ge", "Ge", "Ge"], "positions_A": [[0.0, 0.0, 0.999], [-0.0, 1.413, 2.998], [1.998, 2.826, 2.998], [1.998, 4.238, 0.999]]}}, "superlattice_before_relaxing": {"cell_A": [[7.992, 0.0, 0.0], [0.0, 11.302, 0.0], [0.0, 0.0, 32.669]], "symbols": ["Zn", "Se", "Zn", "Se", "Zn", "Te", "Zn", "Se", "Zn", "Se", "Zn", "Se", "Zn", "Se", "Zn", "Te", "Zn", "Se", "Zn", "Se", "Zn", "Se", "Zn", "Se", "Zn", "Se", "Zn", "Te", "Zn", "Te", "Zn", "Te", "Zn", "Se", "Zn", "Se", "Zn", "Te", "Zn", "Se", "Zn", "Se", "Zn", "Se", "Zn", "Se", "Zn", "Te", "Zn", "Se", "Zn", "Se", "Zn", "Se", "Zn", "Se", "Zn", "Se", "Zn", "Te", "Zn", "Te", "Zn", "Te", "Ge", "Ge", "Ge", "Ge", "Ge", "Ge", "Ge", "Ge", "Ge", "Ge", "Ge", "Ge", "Ge", "Ge", "Ge", "Ge", "Ge", "Ge", "Ge", "Ge", "Ge", "Ge", "Ge", "Ge", "Ge", "Ge", "Ge", "Ge", "Ge", "Ge", "Ge", "Ge", "Ge", "Ge", "Ge", "Ge", "Ge", "Ge", "Ge", "Ge", "Ge", "Ge", "Ge", "Ge", "Ge", "Ge", "Ge", "Ge", "Ge", "Ge", "Ge", "Ge", "Ge", "Ge", "Ge", "Ge", "Ge", "Ge", "Ge", "Ge", "Ge", "Ge", "Ge", "Ge"], "positions_A": [[0.091, 0.047, 1.146], [0.012, 1.493, 3.097], [1.996, 2.881, 3.126], [1.994, 4.214, 1.073], [0.004, 0.142, 5.091], [0.013, 1.465, 7.31], [2.082, 2.986, 7.294], [1.99, 4.216, 5.178], [0.001, 5.616, 1.05], [0.018, 6.952, 3.114], [2.0, 8.39, 3.04], [2.006, 9.869, 1.08], [0.009, 5.638, 5.208], [0.027, 6.945, 7.314], [1.907, 8.496, 7.395], [2.002, 9.859, 5.185], [3.91, 0.11, 1.054], [3.981, 1.474, 3.117], [5.992, 2.86, 3.118], [6.002, 4.21, 1.075], [3.986, 0.198, 5.223], [3.979, 1.479, 7.324], [5.908, 2.954, 7.31], [5.996, 4.216, 5.184], [4.001, 5.561, 1.14], [3.971, 6.958, 3.111], [5.985, 8.3, 3.121], [5.988, 9.869, 1.075], [3.983, 5.586, 5.112], [3.982, 6.961, 7.311], [6.1, 8.414, 7.298], [5.986, 9.869, 5.176], [0.091, 0.047, 9.486], [0.012, 1.493, 11.438], [1.996, 2.881, 11.467], [1.994, 4.214, 9.414], [0.004, 0.142, 13.432], [0.013, 1.465, 15.651], [2.082, 2.986, 15.635], [1.99, 4.216, 13.519], [0.001, 5.616, 9.39], [0.018, 6.952, 11.454], [2.0, 8.39, 11.381], [2.006, 9.869, 9.421], [0.009, 5.638, 13.549], [0.027, 6.945, 15.655], [1.907, 8.496, 15.736], [2.002, 9.859, 13.526], [3.91, 0.11, 9.395], [3.981, 1.474, 11.458], [5.992, 2.86, 11.459], [6.002, 4.21, 9.416], [3.986, 0.198, 13.563], [3.979, 1.479, 15.664], [5.908, 2.954, 15.651], [5.996, 4.216, 13.524], [4.001, 5.561, 9.481], [3.971, 6.958, 11.452], [5.985, 8.3, 11.462], [5.988, 9.869, 9.416], [3.983, 5.586, 13.453], [3.982, 6.961, 15.651], [6.1, 8.414, 15.638], [5.986, 9.869, 13.517], [0.0, 0.0, 17.681], [0.0, 1.413, 19.679], [1.998, 2.826, 19.679], [1.998, 4.238, 17.681], [0.0, 0.0, 21.677], [0.0, 1.413, 23.676], [1.998, 2.826, 23.676], [1.998, 4.238, 21.677], [0.0, 0.0, 25.674], [0.0, 1.413, 27.673], [1.998, 2.826, 27.673], [1.998, 4.238, 25.674], [0.0, 0.0, 29.671], [0.0, 1.413, 31.67], [1.998, 2.826, 31.67], [1.998, 4.238, 29.671], [0.0, 5.651, 17.681], [0.0, 7.064, 19.679], [1.998, 8.477, 19.679], [1.998, 9.889, 17.681], [0.0, 5.651, 21.677], [0.0, 7.064, 23.676], [1.998, 8.477, 23.676], [1.998, 9.889, 21.677], [0.0, 5.651, 25.674], [0.0, 7.064, 27.673], [1.998, 8.477, 27.673], [1.998, 9.889, 25.674], [0.0, 5.651, 29.671], [0.0, 7.064, 31.67], [1.998, 8.477, 31.67], [1.998, 9.889, 29.671], [3.996, 0.0, 17.681], [3.996, 1.413, 19.679], [5.994, 2.826, 19.679], [5.994, 4.238, 17.681], [3.996, 0.0, 21.677], [3.996, 1.413, 23.676], [5.994, 2.826, 23.676], [5.994, 4.238, 21.677], [3.996, 0.0, 25.674], [3.996, 1.413, 27.673], [5.994, 2.826, 27.673], [5.994, 4.238, 25.674], [3.996, 0.0, 29.671], [3.996, 1.413, 31.67], [5.994, 2.826, 31.67], [5.994, 4.238, 29.671], [3.996, 5.651, 17.681], [3.996, 7.064, 19.679], [5.994, 8.477, 19.679], [5.994, 9.889, 17.681], [3.996, 5.651, 21.677], [3.996, 7.064, 23.676], [5.994, 8.477, 23.676], [5.994, 9.889, 21.677], [3.996, 5.651, 25.674], [3.996, 7.064, 27.673], [5.994, 8.477, 27.673], [5.994, 9.889, 25.674], [3.996, 5.651, 29.671], [3.996, 7.064, 31.67], [5.994, 8.477, 31.67], [5.994, 9.889, 29.671]]}, "superlattice_after_relaxing": {"cell_A": [[7.992, 0.0, 0.0], [0.0, 11.302, 0.0], [0.0, 0.0, 32.669]], "symbols": ["Zn", "Se", "Zn", "Se", "Zn", "Te", "Zn", "Se", "Zn", "Se", "Zn", "Se", "Zn", "Se", "Zn", "Te", "Zn", "Se", "Zn", "Se", "Zn", "Se", "Zn", "Se", "Zn", "Se", "Zn", "Te", "Zn", "Te", "Zn", "Te", "Zn", "Se", "Zn", "Se", "Zn", "Te", "Zn", "Se", "Zn", "Se", "Zn", "Se", "Zn", "Se", "Zn", "Te", "Zn", "Se", "Zn", "Se", "Zn", "Se", "Zn", "Se", "Zn", "Se", "Zn", "Te", "Zn", "Te", "Zn", "Te", "Ge", "Ge", "Ge", "Ge", "Ge", "Ge", "Ge", "Ge", "Ge", "Ge", "Ge", "Ge", "Ge", "Ge", "Ge", "Ge", "Ge", "Ge", "Ge", "Ge", "Ge", "Ge", "Ge", "Ge", "Ge", "Ge", "Ge", "Ge", "Ge", "Ge", "Ge", "Ge", "Ge", "Ge", "Ge", "Ge", "Ge", "Ge", "Ge", "Ge", "Ge", "Ge", "Ge", "Ge", "Ge", "Ge", "Ge", "Ge", "Ge", "Ge", "Ge", "Ge", "Ge", "Ge", "Ge", "Ge", "Ge", "Ge", "Ge", "Ge", "Ge", "Ge", "Ge", "Ge"], "positions_A": [[0.106, 0.048, 1.006], [0.015, 1.365, 3.076], [2.005, 2.75, 3.106], [2.003, 4.143, 1.05], [0.007, 0.009, 5.066], [0.008, 1.316, 7.296], [2.076, 2.834, 7.28], [1.991, 4.073, 5.168], [-0.0, 5.612, 0.985], [0.015, 6.786, 3.157], [1.992, 8.215, 3.021], [2.003, 9.762, 1.09], [0.011, 5.49, 5.237], [0.021, 6.814, 7.316], [1.904, 8.361, 7.354], [1.999, 9.719, 5.143], [3.903, 0.059, 1.055], [3.982, 1.344, 3.169], [5.988, 2.724, 3.114], [5.997, 4.133, 1.072], [3.977, 0.057, 5.246], [3.977, 1.337, 7.331], [5.907, 2.808, 7.283], [5.995, 4.08, 5.172], [4.006, 5.602, 0.933], [3.968, 6.787, 3.078], [5.984, 8.124, 3.108], [5.998, 9.791, 1.107], [3.981, 5.445, 5.094], [3.979, 6.828, 7.287], [6.095, 8.284, 7.265], [5.983, 9.735, 5.138], [0.083, -0.096, 9.477], [0.007, 1.358, 11.424], [1.994, 2.748, 11.43], [1.987, 4.081, 9.384], [-0.007, -0.02, 13.405], [-0.006, 1.392, 15.602], [2.095, 2.935, 15.682], [1.988, 4.065, 13.489], [-0.012, 5.476, 9.377], [0.009, 6.807, 11.437], [1.986, 8.246, 11.323], [1.999, 9.729, 9.377], [0.001, 5.476, 13.517], [0.001, 6.888, 15.594], [1.886, 8.468, 15.75], [1.993, 9.707, 13.457], [3.909, -0.039, 9.382], [3.972, 1.332, 11.432], [5.979, 2.716, 11.409], [5.991, 4.072, 9.379], [3.98, 0.027, 13.515], [3.994, 1.364, 15.595], [5.888, 2.945, 15.66], [5.989, 4.071, 13.457], [3.995, 5.428, 9.459], [3.958, 6.814, 11.442], [5.974, 8.154, 11.444], [5.984, 9.721, 9.398], [3.98, 5.434, 13.447], [4.0, 6.941, 15.607], [6.115, 8.467, 15.781], [5.981, 9.712, 13.503], [0.001, 0.015, 17.865], [0.003, 1.57, 19.737], [1.996, 2.97, 19.698], [2.014, 4.287, 17.646], [0.004, 0.141, 21.72], [0.005, 1.565, 23.704], [2.001, 2.978, 23.701], [2.003, 4.379, 21.696], [0.004, 0.146, 25.692], [0.002, 1.55, 27.69], [2.003, 2.954, 27.696], [2.003, 4.382, 25.704], [0.004, 0.159, 29.694], [0.026, 1.463, 31.759], [2.002, 2.87, 31.574], [2.003, 4.403, 29.67], [-0.0, 5.662, 17.777], [0.002, 7.238, 19.667], [2.004, 8.65, 19.709], [1.983, 9.931, 17.629], [0.004, 5.794, 21.663], [0.005, 7.204, 23.674], [2.003, 8.619, 23.712], [2.0, 10.034, 21.719], [0.005, 5.796, 25.68], [0.001, 7.208, 27.679], [2.003, 8.617, 27.709], [2.002, 10.035, 25.709], [0.009, 5.805, 29.682], [0.011, 7.086, 31.759], [2.002, 8.5, 31.598], [2.002, 10.052, 29.702], [3.996, 0.024, 17.737], [3.998, 1.562, 19.664], [6.0, 2.972, 19.695], [5.977, 4.286, 17.637], [3.999, 0.142, 21.676], [3.999, 1.564, 23.677], [5.999, 2.976, 23.705], [5.996, 4.379, 21.698], [4.001, 0.147, 25.679], [4.004, 1.548, 27.689], [5.999, 2.966, 27.711], [5.998, 4.384, 25.709], [4.001, 0.159, 29.706], [3.978, 1.461, 31.783], [5.998, 2.832, 31.617], [5.998, 4.392, 29.712], [3.996, 5.657, 17.904], [3.998, 7.247, 19.743], [5.991, 8.65, 19.716], [6.01, 9.933, 17.646], [3.998, 5.794, 21.709], [3.999, 7.205, 23.702], [5.997, 8.615, 23.701], [5.998, 10.035, 21.718], [4.0, 5.795, 25.694], [4.005, 7.21, 27.681], [5.998, 8.627, 27.679], [5.999, 10.037, 25.686], [3.997, 5.804, 29.672], [3.994, 7.091, 31.735], [5.999, 8.453, 31.512], [5.999, 10.048, 29.669]]}, "run_times": ["r²SCAN+rVV10 relaxation of a strained layer in VASP, 2 runs (4 to 32 atoms): 121 to 1,729 s each on 16 vCPUs (AMD EPYC, Intel Xeon).", "r²SCAN and HSE06 levels of a strained layer in VASP, 2 runs (4 to 32 atoms): 413 to 1,517 s each on 16 vCPUs (AMD EPYC, Intel Xeon).", "r²SCAN levels of a strained layer, without and with spin–orbit coupling, in VASP, 2 runs (4 to 32 atoms): 45 to 890 s each on 16 vCPUs (AMD EPYC).", "r²SCAN relaxation of the superlattice in VASP (128 atoms): 3,710 s on 60 vCPUs (AMD EPYC)."]}